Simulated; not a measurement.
{"material": "amorphous B₇₃H₂₇ at 2.136 g/cm³", "nominal_atomic_percent": {"B": 73.0, "H": 27.0}, "how_its_cells_were_made": "Learned potentials (NEPs) cooled 6 melts of about 122 atoms (starting temperature 2100 to 2300 K) at 4.6 to 20 K/ps, at the stated density. Of several coolings of each, the amorphous one of lowest energy was annealed by the learned potential PET-MAD. The amorphous ones were 6 from NEP89. VASP, in r²SCAN+rVV10 without spin, then relaxed each glass's atoms at 0 K. Springs hindered gas molecules from forming while it was hot. The density is an input. So fast a quench leaves far more dangling bonds than a real film has, and the composition may really crystallise or unmix.", "caution": "Some of these results are doubtful; see the notes after them.", "cell": "Number 5 of 5. One cell's values scatter about the glass's.", "atoms_in_the_cell": {"B": 89, "H": 33}, "structure": {"method": "A learned potential's quench, last relaxed in r²SCAN+rVV10 by our DFT code.", "cubic_cell_side_angstrom": 9.181, "positions_angstrom": {"B": [[3.49, 5.49, 2.87], [0.44, 6.12, 5.98], [0.5, 8.69, 0.14], [3.78, 3.92, 0.56], [2.44, 0.57, 4.75], [8.81, 3.69, 4.65], [5.56, 7.44, 3.3], [0.17, 4.94, 7.31], [5.08, 4.57, 8.87], [2.85, 2.8, 8.54], [4.7, 2.89, 1.68], [0.86, 0.89, 8.41], [7.39, 7.51, 6.96], [1.28, 2.11, 1.49], [4.67, 2.81, 8.83], [8.74, 1.87, 7.7], [1.43, 8.2, 1.55], [1.62, 6.87, 4.84], [4.32, 3.84, 6.21], [7.41, 3.03, 3.81], [0.15, 3.12, 0.84], [3.04, 6.27, 7.54], [8.67, 7.59, 8.3], [7.98, 8.56, 0.44], [3.61, 7.97, 8.42], [5.41, 3.65, 7.52], [8.44, 5.69, 0.85], [8.51, 1.26, 6.0], [8.55, 0.92, 0.13], [4.81, 7.76, 1.76], [3.58, 0.38, 0.32], [4.6, 1.25, 2.23], [8.77, 1.72, 1.57], [8.2, 4.49, 3.27], [3.32, 3.9, 2.26], [1.53, 0.13, 3.09], [5.06, 6.12, 2.32], [2.0, 6.63, 1.92], [6.89, 7.85, 8.53], [0.98, 7.45, 3.19], [8.41, 4.81, 5.77], [7.64, 8.89, 5.93], [7.85, 3.13, 2.05], [1.8, 5.19, 6.79], [8.61, 2.02, 4.5], [6.95, 0.47, 8.69], [3.34, 5.2, 6.09], [0.17, 6.16, 8.69], [1.3, 8.5, 4.62], [1.05, 5.68, 0.93], [0.27, 9.04, 5.83], [2.58, 7.98, 7.1], [1.43, 3.87, 1.65], [7.14, 1.2, 6.99], [2.22, 1.45, 0.23], [7.88, 1.57, 2.98], [3.75, 6.48, 1.33], [3.14, 8.01, 1.0], [0.9, 1.16, 6.75], [1.86, 2.1, 5.7], [8.03, 4.05, 0.49], [4.97, 1.37, 0.53], [4.86, 6.03, 4.0], [0.89, 4.36, 3.48], [2.86, 8.04, 5.41], [9.08, 4.53, 1.86], [1.82, 5.58, 8.48], [3.25, 6.1, 4.66], [0.53, 1.46, 3.03], [4.04, 9.17, 4.67], [6.4, 8.88, 7.25], [9.03, 7.59, 6.58], [1.84, 5.8, 3.58], [1.05, 2.74, 4.34], [3.63, 5.54, 9.1], [4.7, 8.92, 3.11], [4.51, 7.48, 4.8], [4.07, 2.53, 7.26], [4.61, 5.31, 7.33], [3.26, 0.74, 3.2], [1.97, 2.91, 2.93], [8.05, 5.06, 8.37], [3.69, 2.44, 3.15], [1.5, 3.88, 7.9], [2.63, 3.38, 6.57], [2.42, 0.36, 1.62], [2.24, 4.29, 0.23], [8.94, 3.44, 8.26], [1.05, 8.63, 7.42]], "H": [[8.83, 5.82, 5.04], [5.62, 5.32, 4.56], [5.41, 6.12, 7.04], [4.81, 0.74, 5.18], [5.58, 8.21, 1.02], [7.25, 5.01, 5.85], [5.28, 8.93, 6.94], [4.19, 2.67, 4.18], [3.42, 8.88, 7.5], [5.66, 3.46, 2.01], [4.22, 1.41, 6.9], [8.99, 7.26, 3.08], [6.26, 6.99, 9.01], [6.52, 3.59, 7.16], [5.89, 5.39, 1.95], [4.73, 7.67, 8.36], [7.17, 8.75, 4.86], [7.21, 0.6, 2.94], [4.87, 3.65, 5.2], [5.96, 5.0, 0.3], [6.93, 6.57, 6.45], [6.32, 1.9, 6.54], [6.99, 3.49, 1.06], [7.54, 5.47, 3.36], [7.7, 8.28, 1.55], [6.71, 7.69, 3.39], [5.62, 0.73, 2.89], [6.32, 3.14, 4.24], [6.23, 1.02, 0.5], [7.68, 6.41, 1.37], [7.06, 5.43, 7.9], [2.98, 1.6, 5.42], [5.23, 7.55, 5.73]]}}, "density": {"method": "It's an input.", "g_per_cm3": 2.14}, "pressure": {"method": "The static pressure at that density, in r²SCAN+rVV10 by our DFT code.", "known_error": "It was within 1.5 GPa of VASP's in 19 films. It depends on the quench, and isn't a prediction of a deposited film's stress.", "caution": "Some of these results are doubtful; see the notes after them.", "gpa": 14.1, "notes_on_the_results": {"caution": ["At this density the quenched network is strongly compressed, so the values below aren't those of a film that is free of stress."]}}, "thermal_conductivity": {"method": "Calculated by the harmonic theory of Allen and Feldman, in r²SCAN+rVV10 without spin, by our plane-wave PAW DFT code. That relaxed the cell's atoms again at its volume, to 0.003 eV/Å, and found its force constants by perturbation theory, at 500 eV and the k-point (¼, ¼, ¼). They were interpolated to 4×4×4 wavevectors. The long-ranged forces of the Born charges are left out in this cell, where the filled and empty levels at that k-point, which may be a defect's, lie within 0.5 eV, and the levels there are smeared by 0.05 eV. A mode's diffusivity sums its couplings to the others by the heat flux, and we gave that sum's delta function a Gaussian's standard deviation of 2.1 meV, which is four spacings of the lower half of the modes. The modes have Bose–Einstein statistics, and the structure is frozen at every temperature. Anharmonicity, the long free paths of sound waves, any electrons' heat and a film's interfaces are left out.", "known_error": "It failed its check, and can read far too low. For 17 films of silicon nitride, silicon and carbon at room temperature, it gave a median 0.7 of the measured value, and 0.4 to 1.0 for eight in ten. It told them apart no better than one constant does. Hydrogenated silicon came out at a third of the measured value, and a bulk diamond-like carbon at under a tenth. Three carbon films read 0.8 to 1.5 at room temperature, and 0.4 to 0.9 at 100 K.", "cautions": ["Some of these results are doubtful; see the notes after them."], "at_300_k_w_per_m_k": 1.1, "along_x_y_and_z_at_300_k_w_per_m_k": [0.613, 1.3, 1.39], "by_temperature_w_per_m_k": {"100 K": 0.376, "150 K": 0.595, "200 K": 0.792, "250 K": 0.96, "300 K": 1.1, "400 K": 1.3, "500 K": 1.42, "600 K": 1.51}, "notes_on_the_results": {"cautions": ["In this cell, halving or doubling the Gaussian changes the value at 300 K by 14%.", "In this cell, halving or doubling the Gaussian changes the value at 100 K by 38%."]}}, "notes_on_the_results": {"caution": ["Some or all of this glass's cells have partly unmixed, into domains about as wide as a cell. So the values can depend on the cell's size, and needn't be a uniform glass's."], "remarks": ["At this density 1 of the 6 melts ended with a large hole, or with no network that runs through the cell in all three directions, and is left out."]}, "run_times": ["r²SCAN+rVV10 relaxation, perturbation theory and Allen–Feldman sums in our DFT code (122 atoms): 313 s on 16 vCPUs (AMD EPYC)."]}